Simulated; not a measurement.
{"series": "The residual resistivity of TaC (rock salt) with defects, about 6 for each 100 of all the crystal's sites", "what_changes": "the defect", "about": "These values are gathered from the members' own records, and the series may have further members that aren't given here. A pair of members is compared in the methods that have both. The methods disagree on it if two put it in opposite orders, each by more than any stated margin, and it's otherwise too close to tell if one is within that margin. Signs are counted likewise. A percentage is null where the mean size is within the margin. Agreement between methods doesn't show that they're right.", "quantities": [{"quantity": "the residual resistivity, in µΩ·cm", "methods_and_checks": ["The Kubo–Greenwood formula on plane-wave DFT in VASP, with our own extrapolation from an added scattering rate η to none, in three random supercells of about 200 sites, with their atoms at rest after relaxations by a learned potential and then PBEsol. The cells' scatter leaves a value unsure by several per cent or more, in all the methods alike, so close members' order is unsure. We didn't calculate whether a crystal would hold so much disorder. We compared about 680 of our results with about 3 defects for each 100 sites, in PBEsol, with the dilute limit by another method and program, which they needn't match exactly. In hosts with ample carriers, about 530 defects with no spin gave a median of 0.99 times that limit, with four fifths between 0.78 and 1.22 times, and all between 0.3 and 2.5. Another 70 weak scatterers, whose limit is under 5 µΩ·cm, gave 0.8 to 2.3 times, and 34 that were run with spin 0.2 to 1.9. In semimetals and other hosts with few carriers, 46 gave 0.1 to 3.3 times. That leaves out the cases that we call unresolved and ten whose guests lay in another place, and no larger amount was compared. The functionals share these errors, so their spread is no bound on them. This method narrowly passed its lab check on crystals. r²SCAN (or PBEsol, for three with moments) was off by a factor of 1.32 on average, where our limit for passing is 1.35, against the measured residual resistivities of 21 crystals with 2 to 26% of vacancies or solutes. It gave 0.6 to 1.3 times the measured value, but 3.5 times for one nitride whose perfect crystal is unstable. It put in the right order all ten pairs that differ only in amount, and whose measured values differ by over 20%. None had interstitials or exchanged atoms, and none was of NiAl, TiN, Ru, Mo, Rh or Ir."], "members": [{"member": "Al on sites of Ta", "r²SCAN": 25.9, "PBEsol": 25.4, "LDA": 25.8}, {"member": "Cl on sites of C", "r²SCAN": 76.6, "PBEsol": 75.3, "LDA": 75.6}, {"member": "H on sites of C", "r²SCAN": 68.2, "PBEsol": 67.8, "LDA": 67.6}, {"member": "N on sites of C", "r²SCAN": 13.2, "PBEsol": 12.5, "LDA": 12.6}, {"member": "O on sites of C", "r²SCAN": 48.7, "PBEsol": 48.0, "LDA": 48.1}, {"member": "Si on sites of Ta", "r²SCAN": 53.7, "PBEsol": 53.2, "LDA": 54.0}, {"member": "vacancies on sites of C", "r²SCAN": 80.7, "PBEsol": 80.4, "LDA": 79.8}, {"member": "vacancies on sites of Ta", "note": "Up to 2 of a cell's light atoms ended within 1.6 Å of another, and so are bonded to each other.", "r²SCAN": 74.3, "PBEsol": 74.3, "LDA": 75.2}], "agreement": {"margin": 2.0, "all methods": {"on_each_member's_sign": {"agree": 8, "disagree": 0}, "on_each_pair's_order": {"agree": 27, "disagree": 0, "too_close_to_tell": 1}}, "PBEsol against r²SCAN": {"on_each_member's_sign": {"agree": 8, "disagree": 0}, "on_each_pair's_order": {"agree": 27, "disagree": 0, "too_close_to_tell": 1}, "mean_difference": -0.55, "mean_absolute_difference_as_percent_of_the_mean_size": 1.0, "mean_absolute_difference_in_changes_between_members_as_percent_of_their_mean_size": 1.5}, "LDA against r²SCAN": {"on_each_member's_sign": {"agree": 8, "disagree": 0}, "on_each_pair's_order": {"agree": 27, "disagree": 0, "too_close_to_tell": 1}, "mean_difference": -0.325, "mean_absolute_difference_as_percent_of_the_mean_size": 1.1, "mean_absolute_difference_in_changes_between_members_as_percent_of_their_mean_size": 2.5}}}]}